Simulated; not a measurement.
{"formula": "K2Na2HgSb2", "space_group": "R-3m", "property": "spin–orbit splittings at the band edges", "method": {"name": "r²SCAN with spin–orbit coupling", "program": "dft", "known_error": "In our tests on 11 semiconductors with no atom heavier than tellurium, r²SCAN's split-off energies were typically 5% under the measured ones (in Carrier and Wei, arXiv:cond-mat/0403409), while its gaps are usually too narrow, and its spin splittings have had only one test against measurement (Sakano et al., arXiv:1205.3005)."}, "notes": ["The bands, and so the gap, were made self-consistent with spin–orbit coupling, with no atom moved.", "The crystal has an inversion, which with time reversal keeps every level twofold, so no band's spins are split.", "The remaining notes are on the crystal's structure and ground state.", "Without spin–orbit coupling, a narrow gap in r²SCAN+rVV10 of a compound of Sb, Te, Hg or Tl can be too wide as well as too narrow.", "With spin–orbit coupling a gap in r²SCAN+rVV10 is usually too narrow, so it needn't be nearer the real one than the gap without."], "structure": {"cell": {"a": 5.597, "c": 30.179}, "sites": [["K", "6c", 0, 0, 0.2054], ["Na", "6c", 0, 0, 0.3936], ["Hg", "3a", 0, 0, 0], ["Sb", "6c", 0, 0, 0.0876]], "relaxed_in": "r²SCAN+rVV10", "starting_structure": "a calculated one from the Open Quantum Materials Database"}, "values": {"r²SCAN_gap_without_the_coupling_eV": 1.18, "r²SCAN_gap_with_the_coupling_eV": 1.01, "valence_top_at": "Γ", "conduction_bottom_at": "Γ", "valence_spin_splitting_meV": 0, "valence_spin_splitting_coefficient_α_eV_Å": 0, "conduction_spin_splitting_meV": 0, "conduction_spin_splitting_coefficient_α_eV_Å": 0}, "ground_state": {"method": "r²SCAN+rVV10", "program": "dft", "energy_above_hull_meV_per_atom": 66, "magnetic_order": "none"}, "notes_on_the_results": {"notes": ["Without the coupling, neither edge is a threefold level that lies clear of the other bands, so no split-off energy is given."]}, "run_times": {"this_property": ["r²SCAN single point, 2 runs (7 atoms): 9 s (32 k-points) and 17 s (196 k-points) on 4 vCPUs (Intel Xeon).", "r²SCAN single point with band energies, 2 runs (7 atoms, 32 k-points): 9 s (bands at 46 k-points) and 10 s (bands at 3 k-points) on 4 vCPUs (Intel Xeon).", "r²SCAN+SOC single point with band energies (7 atoms, 32 k-points, with a search for the band edges over many further k-points): 12 s on 16 vCPUs (Intel Xeon).", "Together these used 6.2 vCPU-minutes."]}}